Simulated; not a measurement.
{"formula": "TiV5W2", "space_group": "I4/mmm", "property": "magnetic ground state among collinear orders", "method": {"name": "r²SCAN", "program": "dft", "known_error": "On metals of V to Ni other than oxides and halides in our tests, it told rightly whether a magnet has a net moment or is an antiferromagnet in 82 of 96, made strong magnets' net moments 14% too large on average, and gave moments to 13 of 22 that have no magnetic order. Its competing phases and elements may have used any of our builds. Put on one zero, their energies agreed within 0.13 meV per atom in nine of ten, but about one magnetic run in fifty ended in another state."}, "notes": ["The moments are spins alone, and a site's is that within a sphere whose radius is about 0.4 of its atom's shortest bond.", "A label such as V1 counts that element's sites, in the structure's order.", "The values with spin–orbit coupling rest on a further run, with no atom moved and the spins started along c. All the others leave it out.", "The polarisation is averaged over about 0.1 eV.", "Moments that are too large can reverse the polarisation's sign, as they do in iron.", "In our tests r²SCAN made most magnetic metals' net moments too large, a few by over half. A weak moment can be several times too large, and even a large one may not be real."], "caution": "Some of these results are doubtful; see the notes after them.", "structure": {"cell": {"a": 6.124, "c": 6.127}, "sites": [["Ti", "2a", 0, 0, 0], ["V", "2b", 0, 0, 0.5], ["V", "8f", 0.25, 0.25, 0.25], ["W", "4c", 0, 0.5, 0]], "relaxed_in": "r²SCAN", "starting_structure": "a calculated one from the Alexandria database"}, "values": {"magnetic_order": "ferrimagnetic", "kind_of_order_is_decided_in_this_method": true, "net_moment_μB_per_formula_unit": 2.44, "magnetisation_T": 0.25, "site_moments_μB": {"Ti": 0.6, "V1": -0.26, "V2": 0.48, "W": -0.13}, "spin_polarisation_at_fermi_level_percent": 3, "with_spin_orbit": {"sizes_of_spin_moments_μB": {"Ti": 0.6, "V": {"from": 0.12, "to": 0.51}}, "net_spin_moment_μB_per_formula_unit": 2.74}, "without_it_on_the_same_k_points": {"sizes_of_spin_moments_μB": {"Ti": 0.6, "V": {"from": 0.05, "to": 0.52}}, "net_spin_moment_μB_per_formula_unit": 2.93}, "list_of_orders": [{"order": "the ground state's order (spins opposed in all of the V1–V2 pairs at 2.65 Å and none of the V2–V2 pairs at 3.06 Å)", "energy_meV_per_magnetic_atom": 0}, {"order": "spins opposed in half of the V1–V2 pairs at 2.65 Å and all of the V2–V2 pairs at 3.06 Å (no moment on Ti)", "energy_meV_per_magnetic_atom": 13.0}, {"order": "spins opposed in all of the V2–V2 pairs at 3.06 Å (no moment on Ti and 0.6 μB on only 4/5 of the V)", "energy_meV_per_magnetic_atom": 13.0}]}, "ground_state": {"method": "r²SCAN", "program": "dft", "energy_above_hull_meV_per_atom": 38}, "notes_on_the_results": {"notes": ["By their coarse meshes of k-points, the list's energies can be several meV off.", "This is the lowest state found from 20 collinear starts. The list's distances and energies, per magnetic atom, are from rougher runs with fewer k-points, on the structure relaxed from parallel spins. Some spins of a parallel start turned over by themselves, so there is no relaxed parallel state to compare with. The list leaves out the state without moments, which lies at +15.4. The atoms that count as magnetic here are all of the Ti and 4/5 of the V."]}}